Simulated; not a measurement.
{"formula": "Y2Mn3Ge4", "space_group": "Cmce", "property": "plasma frequency and Fermi velocity", "method": {"name": "r²SCAN", "program": "The DFT code and BoltzTraP2 26.3.1", "known_error": "In our tests on 28 metals, its plasma frequencies missed the measured ones by 13% in the median and were mostly too high, most of all in the magnets Fe and FeSn, at 1.7 and 2.6 times the measured."}, "notes": ["BoltzTraP2 interpolated the bands from 1994 irreducible k-points. The sums over the Fermi surface are at 300 K, without spin–orbit coupling. The plasma frequency is Drude's, unscreened. All electrons are taken to have one mean free path λ, which isn't calculated. Correlations that make electrons heavier are left out.", "These are the figures of the magnetic order that is given, and can change much with that order.", "The remaining notes are on the crystal's structure and ground state.", "r²SCAN can give a metal moments that are too large, or that the real one lacks, and can choose the wrong order.", "r²SCAN's large moments on Mn made several metals' volumes over 5% too large in our tests."], "values": {"plasma_frequency_eV": 2.63, "rms_fermi_velocity_1e5_m_per_s": 3.62, "resistivity_times_mean_free_path_1e-16_ohm_m2": 28.2, "lowest_plasma_frequency_eV": 1.94, "highest_plasma_frequency_eV": 3.06, "resistivity_times_mean_free_path_along_best_axis_1e-16_ohm_m2": 22.6, "resistivity_times_mean_free_path_along_worst_axis_1e-16_ohm_m2": 45.6, "spin_polarisation_of_current_percent": 30}, "structure": {"cell": {"a": 5.821, "b": 15.117, "c": 7.512}, "sites": [["Y", "8f", 0, 0.1116, 0.4114], ["Mn", "4a", 0, 0, 0], ["Mn", "8e", 0.25, 0.2867, 0.25], ["Ge", "8e", 0.25, 0.4526, 0.25], ["Ge", "8f", 0, 0.1895, 0.0427]], "relaxed_in": "r²SCAN", "starting_structure": "a calculated one from the Alexandria database"}, "ground_state": {"method": "r²SCAN", "program": "dft", "energy_above_hull_meV_per_atom": 44, "magnetic_order": "ferrimagnetic"}, "notes_on_the_results": {"notes": ["The plasma frequency is 3.06 eV along a, 2.76 along c and 1.94 along b, with a root mean square of 2.63.", "The resistivity times λ is 22.6 × 10⁻¹⁶ Ω m² along a, 24.8 along c and 45.6 along b, with a harmonic mean of 28.2.", "The mean plasma frequency is 2.12 eV for the majority spin and 1.56 eV for the minority spin, which add in squares. In these sums the two spins have 0.19 and 0.18 states per eV and atom, with root-mean-square velocities of 4.09 and 3.06 × 10⁵ m/s. With one relaxation time, the current's spin polarisation is 30%, in favour of the majority spin."]}, "run_times": {"this_property": ["r²SCAN single point with band energies, 14 runs (18 atoms, 320 k-points, spin-polarised): from 75 s (bands at 50 k-points) to 3.1 min (bands at 320 k-points) on 16 vCPUs (Intel Xeon), summing to 30 min.", "BoltzTraP2, band interpolation and Boltzmann transport, 5 runs (18 atoms): from 4 s (14 bands, 50 irreducible k-points) to 28 s (15 bands, 1,994 irreducible k-points) on 4 vCPUs (AMD EPYC), summing to 46 s.", "Together these used 7.9 vCPU-hours."]}}